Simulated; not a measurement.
{"formula": "Hf3Cu2", "space_group": "I4/mmm", "property": "Bader charges", "method": {"name": "r²SCAN, with Bader's analysis of the density", "program": "our DFT code", "known_error": "In our tests on over 100 crystals, our DFT code's and VASP's mean charges of an element differed by 0.01 e in the median, and by about 0.3 e at most, in perchlorates, where our DFT code's match a calculation with all the electrons."}, "notes": ["Sites are numbered by element in the order of the structure's list, and are given only where an element's atoms differ by 0.05 e or more.", "A Bader charge is not an oxidation state: in a salt it's usually smaller, and in an alloy it also counts how the atoms share the space.", "Our own script averages the atoms' charges, and gives any maximum of the density on a bond between two like atoms of a non-metal or metalloid to those atoms.", "Electrons between the atoms, as in an electride, count as an atom's unless the density has a maximum there.", "The values leave out spin–orbit coupling."], "structure": {"cell": {"a": 3.228, "c": 17.074}, "sites": [["Hf", "2a", 0, 0, 0], ["Hf", "4e", 0, 0, 0.3766], ["Cu", "4e", 0, 0, 0.2143]], "relaxed_in": "r²SCAN", "starting_structure": "a calculated one from the Alexandria database"}, "values": {"mean_charges_e": {"Hf": 0.5, "Cu": -0.75}, "charges_of_unlike_sites_e": {"Hf1": 0.26, "Hf2": 0.62}, "mean_basin_volumes_Å3": {"Hf": 19.2, "Cu": 15.7}}, "ground_state": {"method": "r²SCAN", "program": "our DFT code", "energy_above_hull_meV_per_atom": 73, "magnetic_order": "none"}, "run_times": {"this_property": ["Our DFT code, r²SCAN single point with Bader charges (5 atoms, 1,125 k-points): 35 s on 4 vCPUs (Intel Xeon)."]}}